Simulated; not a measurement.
{"formula": "RbNaSeO3", "space_group": "P-3m1", "property": "band gap under pressure", "method": {"name": "r²SCAN, from cells of slightly less and more volume with the shape and atoms relaxed, at 0 K", "program": "dft", "known_error": "In our tests of r²SCAN on nine mostly stiff crystals without moments, the gap's dE/d ln V was on average 1.0 eV from the measured one and its dE/dP 7 meV per GPa, though a soft crystal's error per GPa can be many times that."}, "notes": ["The remaining notes are on the crystal's structure and ground state.", "The gap in r²SCAN is typically 20 to 30% too narrow, by our tests."], "caution": "Some of these results are doubtful; see the notes after them.", "values": {"gap_slope_with_pressure_meV_per_GPa": 2.0, "gap_slope_with_log_volume_eV": -0.07, "least_direct_gap_slope_with_log_volume_eV": -0.45, "hydrostatic_bulk_modulus_GPa": 35.3}, "structure": {"cell": {"a": 5.862, "c": 6.739}, "sites": [["Rb", "2d", "1/3", "2/3", 0.1475], ["Na", "1a", 0, 0, 0], ["Na", "1b", 0, 0, 0.5], ["Se", "2d", "1/3", "2/3", 0.652], ["O", "6i", 0.1812, 0.8188, 0.7577]], "relaxed_in": "r²SCAN", "starting_structure": "a calculated one, made by putting other elements into a structure from the Materials Project or the Crystallography Open Database and relaxing it with the learned potential PET-OMat"}, "ground_state": {"method": "r²SCAN", "program": "dft", "energy_above_hull_meV_per_atom": 2, "band_gap_eV": 4.63, "magnetic_order": "none"}, "notes_on_the_results": {"notes": ["With 2% less and more volume (steps of 0.02 in ln V), and the shape and atoms relaxed, the pressure changes by +0.74 and −0.67 GPa, which is a bulk modulus of 35.3 GPa. Each 1% of volume changes a by 0.31% and c by 0.38%.", "The r²SCAN gap changes by 0 meV when squeezed and by −3 meV when stretched, so dE/d ln V is −0.07 eV and dE/dP is 2.0 meV per GPa. The two sides differ, so that slope is rough.", "The least direct gap changes by +5 meV when squeezed and by −13 meV when stretched, so its dE/d ln V is −0.45 eV and its dE/dP is 12.8 meV per GPa. The two sides differ, so that slope is rough.", "A slope of under 1 eV in the volume is within the method's error, so even its sign is unsure."]}, "run_times": {"this_property": ["r²SCAN relaxation in a fixed cell, 5 runs (12 atoms, 243 k-points): from 5 s (1 step) to 20 s (4 steps) on 16 vCPUs (Intel Xeon), summing to 65 s.", "r²SCAN single point with band energies, 3 runs (12 atoms, 4×4×4 k-mesh, bands at 53 k-points): 17 to 27 s each on 4 vCPUs (Intel Xeon), summing to 61 s.", "Together these used 21 vCPU-minutes."]}}